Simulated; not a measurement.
{"title": "H₂O adding across the Si–N back bond (to *NH) of (*N)₂(*NH)Si(CF₃), on β-Si₃N₄(0001) with 6.0 NH₂ and 6.0 NH per nm²", "sort": "addition across a back bond", "process": "chemical etching, by neutral molecules or atoms in a vacuum, with no ions, light or solvent", "equation": "(*N)₂(*NH)Si(CF₃) + H₂O(g) → (*N)₂Si(CF₃)(OH)···*NH₂", "notation": "A star marks an atom that is bound to the rest of the solid, a dot a dangling bond, and (g) one molecule or atom in the gas.", "surface": "β-Si₃N₄(0001) with 6.0 NH₂ and 6.0 NH per nm². On the reacting Si atom, CF₃ took the place of NH₂.", "molecules": ["H₂O, water"], "series": [{"series": "A molecule breaks one of a surface atom's bonds (the proton's relay: none; the surface: β-Si₃N₄(0001) with 6.0 NH₂ and 6.0 NH per nm²; the site: 1; the bond: to *NH (a back bond); the atom's end groups: (CF₃); the atom's bonds to the solid: 3)", "what_changes": "the etchant", "here": "H₂O"}, {"series": "A molecule breaks one of a surface atom's bonds (the etchant: H₂O; the proton's relay: none; the surface: β-Si₃N₄(0001) with 6.0 NH₂ and 6.0 NH per nm²; the site: 1; the bond: to *NH (a back bond); the atom's bonds to the solid: 3)", "what_changes": "the atom's end groups", "here": "(CF₃)"}, {"series": "A molecule breaks one of a surface atom's bonds (the etchant: H₂O; the proton's relay: none; the atom's end groups: (CF₃); the atom's bonds to the solid: 3; the kind of bond: one to the solid)", "what_changes": "the surface and its site", "here": "β-Si₃N₄(0001) with 6.0 NH₂ and 6.0 NH per nm²; site 1; (*N)₂(*NH)Si(CF₃); bond to *NH (a back bond)"}], "method": {"slab": "The slab was cut from the bulk crystal, with five atomic planes. Its lowest layers are held at the bulk's places, and their cut bonds are capped with H. Its top was annealed with the learned potential PET-MAD-S 1.6, and r²SCAN+rVV10 then chose among several forms. For this record DFT relaxed all but the 60 held atoms of the slab's 160 (Si₄₅CH₄₃N₆₈F₃), in a periodic cell of 13.16 by 13.16 Å at 120° (1.50 nm²) that is 25 Å high.", "dft": "Plane-wave PAW DFT in our DFT code, with a cutoff of 570 eV (around which the plane waves fade out), the Γ point alone, Gaussian smearing of 0.01 eV and a dipole correction. Each gas is one molecule in a box, at the same cutoff. Structures were converged on r²SCAN+rVV10's own forces, to 0.03 eV/Å unless a doubt says otherwise, by our optimiser, in which a learned potential only chooses the next point. Each energy is then a single point with a search for lower electronic states, magnetic ones included. The values in HSE06-D3(BJ), rev-vdW-DF2, RPBE and ωB97M-V are such single points on r²SCAN+rVV10's structures, and not those methods' own minima or saddles. RPBE has no dispersion term, so can put a state that dispersion binds, as it does a large adsorbed molecule, far too high. VASP 6.6.1 repeated r²SCAN+rVV10's single points, with its own PAW datasets and a cutoff of 600 eV.", "search": "Paths were searched with the potential PET-MAD (PET-MAD-S 1.6, learned from r²SCAN without spin), with D3(BJ) added. From 1 choice of reacting atoms it relaxed 179 poses with the bonds half made, tried to climb from 26 of them to saddles, and drove the bonds from 16 other starts, and found 35 paths, repeats included. 4 of the lowest paths were then tried in DFT. The record gives one that runs downhill from the gas if there is one, and otherwise the lowest, preferring those without side reactions. Each saddle has a negative curvature in DFT, and was followed down on both sides. A lower path, or another reaction altogether, may exist. Any barrier between the gas and the path's start wasn't searched for in DFT. Beside those counts, a second search from 40 new starts, with another learned potential, offered DFT one further path. The path that is given came from it.", "clusters": "A value “on a cluster” is the slab's in ωB97M-V, plus the named method's less ωB97M-V's on CH13N3OSi2, which is cut from each structure around the reacting atoms, with H on its 10 cut bonds. A gas is its own cluster. Those runs are our DFT code's, all-electron and scalar-relativistic, with the functionals in x2c-TZVPPall with added diffuse functions, and with no counterpoise correction. CCSD(T) is on restricted Hartree–Fock orbitals, with a frozen core and frozen natural orbitals, in x2c-TZVPPall, and MP2 adds the step to x2c-QZVPPall with diffuse functions, without extrapolating. Whatever the cluster leaves out, such as most of a molecule's binding by dispersion, stays the hybrid's. As a test of the cut, the change from r²SCAN+rVV10 to ωB97M-V in the barrier differs by 0.00 eV between cluster and slab, or 0% of that value. The lowest product has a cluster of its own, around its reacting atoms and any other changed bonds, which is cut from the surface before the step too. No test of that cut is given.", "zero_point_terms": "They are harmonic, from the vibrations of 10 atoms at and around the reacting bonds, with all the others held.", "warnings": "The optimiser's points go through the program's interface for dynamics, which can warn of a trajectory's energy whenever the search jumps to an unrelated structure. A real change of electronic state at a given structure shows against its single point, and is then listed as a doubt."}, "known_errors": ["Where 17 saddles from the same search were set against experiments, mostly for small molecules on silicon and metals, r²SCAN+rVV10's energy from the gas was off by 0.38 eV on average (70% of their mean size), and too low in 16. Against seven measured activation energies of eliminations from silanes, halodisilanes and germanes in the gas, r²SCAN+rVV10 with zero-point terms was off by 0.18 eV on average (8%), and missed our mark on the changes between like reactions (0.28 eV off, or about 100% of their mean size). On those molecules ωB97M-V (7%) and CCSD(T) (5%) met our marks. The highest step of one atom's removal didn't predict the measured activation energies of eight whole etches of Si and SiO₂, and missed our mark. Three of those, all by halogens or their atoms, had a stage for which no path to a stable product was found, and the other five were off by 0.8 eV on average (about 80%).", "In a random 44 steps with a whole barrier, a harder search from another seed moved that by a mean 0.04 eV (3%), and lowered no highest saddle by over 0.05 eV, but in two it found only a barrier 0.3 or 0.5 eV (5 or 48%) higher. Of eight with a partial or stray path, it lowered one by 1.05 eV (75% of those barriers' mean). Of 11 with no barrier, it gave a saddle in one. ", "Energies are electronic ones, extrapolated to no smearing, with no zero-point, thermal or entropy terms and no spin–orbit coupling. They hold for this slab and coverage, and the slab's size wasn't varied for this case."], "doubts": ["The crystal's own narrow channels run straight through the slab, to its held back."], "reacting_bonds": {"mechanism_searched": "The reacting Si atom gains OH, and its N gains H. As in like steps, those two may keep a dative bond (···).", "site_and_mechanism": "directly", "bonds_to_form": ["Si85–O161", "N99–H162"], "bonds_to_break": ["O161–H162"], "bonds_free_to_break_or_stay": ["Si85–N99"]}, "outcome": "One saddle was found on the path.", "values": [{"quantity": "barrier", "definition": "The energy of the saddle less that of the adsorbed complex. The path itself starts 0.09 eV above the latter, and no barrier between those two was calculated.", "eV": {"r²SCAN+rVV10": 1.93, "CCSD(T) on a cluster": 2.13, "HSE06-D3(BJ)": 1.99, "rev-vdW-DF2": 1.9, "RPBE": 2.24, "ωB97M-V": 2.08, "r²SCAN+rVV10 in VASP": 1.93}, "agreement": "The slab's 4 methods with dispersion span 0.18 eV, or 9% of r²SCAN+rVV10's value.", "zero_point_term_to_add_eV": {"r²SCAN+rVV10": -0.11}}, {"quantity": "saddle's energy from the gas", "definition": "The energy of the saddle less that of the reactants apart. It's negative where the saddle lies below the gas's level.", "eV": {"r²SCAN+rVV10": 1.41, "CCSD(T) on a cluster": 1.69, "HSE06-D3(BJ)": 1.54, "rev-vdW-DF2": 1.47, "RPBE": 2.21, "ωB97M-V": 1.63, "r²SCAN+rVV10 in VASP": 1.41}, "agreement": "The slab's 4 methods with dispersion agree on the sign, and span 0.22 eV, or 16% of r²SCAN+rVV10's value. RPBE, without dispersion, has the same sign as r²SCAN+rVV10.", "zero_point_term_to_add_eV": {"r²SCAN+rVV10": 0.0}}, {"quantity": "reverse barrier", "definition": "The energy of the saddle less that of the path's end.", "eV": {"r²SCAN+rVV10": 0.63, "CCSD(T) on a cluster": 0.72, "HSE06-D3(BJ)": 0.65, "rev-vdW-DF2": 0.62, "RPBE": 0.63, "ωB97M-V": 0.69, "r²SCAN+rVV10 in VASP": 0.63}, "agreement": "The slab's 4 methods with dispersion span 0.07 eV, or 11% of r²SCAN+rVV10's value.", "zero_point_term_to_add_eV": {"r²SCAN+rVV10": -0.16}}, {"quantity": "adsorption energy", "definition": "The energy of the adsorbed complex less that of the reactants apart. It's negative where the gas binds, before it reacts. Only places near the reacting sites were searched.", "eV": {"r²SCAN+rVV10": -0.52, "CCSD(T) on a cluster": -0.45, "HSE06-D3(BJ)": -0.46, "rev-vdW-DF2": -0.43, "RPBE": -0.02, "ωB97M-V": -0.45, "r²SCAN+rVV10 in VASP": -0.53}, "agreement": "The slab's 4 methods with dispersion agree on the sign, and span 0.09 eV, or 17% of r²SCAN+rVV10's value.", "zero_point_term_to_add_eV": {"r²SCAN+rVV10": 0.1}}, {"quantity": "reaction energy", "definition": "The energy of the path's end less that of the reactants apart. It's negative where the step releases energy. The product is the minimum in which this path ends, and may not be the lowest.", "eV": {"r²SCAN+rVV10": 0.78, "CCSD(T) on a cluster": 0.96, "HSE06-D3(BJ)": 0.89, "rev-vdW-DF2": 0.85, "RPBE": 1.59, "ωB97M-V": 0.94, "r²SCAN+rVV10 in VASP": 0.78}, "agreement": "The slab's 4 methods with dispersion agree on the sign, and span 0.16 eV, or 21% of r²SCAN+rVV10's value. RPBE, without dispersion, has the same sign as r²SCAN+rVV10.", "zero_point_term_to_add_eV": {"r²SCAN+rVV10": 0.16}}, {"quantity": "reaction energy to the lowest product found", "definition": "The same equation's energy, to the lowest product found, which was built from another form of it by exchanging the places of unlike groups on one or two atoms, and relaxed by DFT. No path to that product was calculated. This case's series take this value. Its route or site: directly. In it Si85 is bonded to O161, N94, N79, N99 and C157; N99 is bonded to H132, H162, Si72 and Si85; O161 is bonded to H163 and Si85; H162 is bonded to N99.", "eV": {"r²SCAN+rVV10": 0.67, "CCSD(T) on a cluster": 0.84, "HSE06-D3(BJ)": 0.78, "rev-vdW-DF2": 0.75, "RPBE": 1.31, "ωB97M-V": 0.82, "r²SCAN+rVV10 in VASP": 0.67}, "agreement": "The slab's 4 methods with dispersion agree on the sign, and span 0.15 eV, or 22% of r²SCAN+rVV10's value. RPBE, without dispersion, has the same sign as r²SCAN+rVV10."}], "rate_constants": {"about": "log₁₀ of rates in s⁻¹ over one saddle at one site, by harmonic transition-state theory. Each takes its method's energies, and r²SCAN+rVV10's quantum vibrations of the atoms that the zero-point terms cover, with those under 50 cm⁻¹ raised to that. The spread is that of the methods with dispersion. It isn't the whole error, since tunnelling, other paths, anharmonic motion and the other atoms' entropy are left out. None is given where a barrier is too low for the theory, or from a molecule that the method binds by under 3kT. They haven't been checked against measurements, and aren't rates of growth or etching.", "tables": [{"of": "From the gas over the saddle. It's for a free site and an ideal gas at 1 Torr, and holds while adsorbed molecules mostly desorb again. None is given where they would mostly fill the site.", "rates": [{"celsius": 25, "log10_per_second": {"r²SCAN+rVV10": -21.7, "CCSD(T) on a cluster": -26.3, "HSE06-D3(BJ)": -23.8, "rev-vdW-DF2": -22.7, "RPBE": -35.3, "ωB97M-V": -25.3}, "spread_in_decades": 4.6}, {"celsius": 250, "log10_per_second": {"r²SCAN+rVV10": -11.8, "CCSD(T) on a cluster": -14.4, "HSE06-D3(BJ)": -12.9, "rev-vdW-DF2": -12.3, "RPBE": -19.5, "ωB97M-V": -13.8}, "spread_in_decades": 2.6}, {"celsius": 600, "log10_per_second": {"r²SCAN+rVV10": -6.4, "CCSD(T) on a cluster": -7.9, "HSE06-D3(BJ)": -7.1, "rev-vdW-DF2": -6.7, "RPBE": -11.0, "ωB97M-V": -7.6}, "spread_in_decades": 1.5}]}, {"of": "From the adsorbed complex over the saddle. The molecule can desorb instead, so this doesn't rank gases by how readily they react.", "rates": [{"celsius": 25, "log10_per_second": {"r²SCAN+rVV10": -18.8, "CCSD(T) on a cluster": -22.1, "HSE06-D3(BJ)": -19.8, "rev-vdW-DF2": -18.2, "RPBE": null, "ωB97M-V": -21.2}, "spread_in_decades": 3.9}, {"celsius": 250, "log10_per_second": {"r²SCAN+rVV10": -5.5, "CCSD(T) on a cluster": -7.5, "HSE06-D3(BJ)": -6.1, "rev-vdW-DF2": -5.2, "RPBE": null, "ωB97M-V": -7.0}, "spread_in_decades": 2.3}, {"celsius": 600, "log10_per_second": {"r²SCAN+rVV10": 1.5, "CCSD(T) on a cluster": 0.3, "HSE06-D3(BJ)": 1.1, "rev-vdW-DF2": 1.7, "RPBE": null, "ωB97M-V": 0.6}, "spread_in_decades": 1.4}]}, {"of": "Backwards from the path's end over the saddle.", "rates": [{"celsius": 25, "log10_per_second": {"r²SCAN+rVV10": 4.9, "CCSD(T) on a cluster": 3.3, "HSE06-D3(BJ)": 4.6, "rev-vdW-DF2": 5.1, "RPBE": 4.9, "ωB97M-V": 3.9}, "spread_in_decades": 1.8}, {"celsius": 250, "log10_per_second": {"r²SCAN+rVV10": 8.5, "CCSD(T) on a cluster": 7.6, "HSE06-D3(BJ)": 8.4, "rev-vdW-DF2": 8.7, "RPBE": 8.6, "ωB97M-V": 8.0}, "spread_in_decades": 1.1}, {"celsius": 600, "log10_per_second": {"r²SCAN+rVV10": 10.5, "CCSD(T) on a cluster": 10.0, "HSE06-D3(BJ)": 10.4, "rev-vdW-DF2": 10.6, "RPBE": 10.6, "ωB97M-V": 10.2}, "spread_in_decades": 0.6}]}]}, "states": {"about": "All of these are r²SCAN+rVV10's, unless a key names another method. An atom's number is its place in the cell, and a bonded neighbour is any atom within about 1.3 times the sum of the covalent radii, which at a saddle can be a mere contact. Energies count from the surface before the step, with any arriving gas far away. An imaginary wavenumber is from DFT's curvature along a direction that the optimiser's model gave, so its size is a lower limit. Stiff vibrations are the harmonic ones above 1300 cm⁻¹, of the atoms around the reacting bonds alone. A slab's gap and edges are those of the whole thin slab at its k-points, surface states and underside included, so they aren't the material's own. Where a molecule has no bound empty level, its LUMO is a state of its box. The dipole is the whole cell's, and is positive where its positive end is on top.", "in_order": [{"state": "the surface before the step", "is": "a minimum", "lengths_Å": {"Si85–N99": 1.7}, "stiff_vibrations_per_cm": [3409], "bonded_neighbours_Å": {"Si85": "N99 1.70, N94 1.71, N79 1.72, C157 1.97", "N99": "H132 1.02, Si85 1.70, Si72 1.72"}, "bader_charges_e": {"Si85": 3.15, "N99": -2.02}, "gap_eV": {"r²SCAN+rVV10": 4.02, "HSE06-D3(BJ)": 4.52}, "band_edges_from_the_vacuum_eV": {"r²SCAN+rVV10": {"highest_filled": -4.63, "lowest_empty": -0.61}, "HSE06-D3(BJ)": {"highest_filled": -5.23, "lowest_empty": -0.71}}, "dipole_e_Å": 0.44, "angles_deg": {"Si85–N99–Si72": 127}}, {"state": "the arriving gas", "is": "a molecule of H₂O", "lengths_Å": {"O161–H162": 0.96}, "stiff_vibrations_per_cm": [1643, 3811, 3912], "bonded_neighbours_Å": {"O161": "H162 0.96, H163 0.96", "H162": "O161 0.96"}, "bader_charges_e": {"O161": -1.14, "H162": 0.57}, "homo_lumo_gap_eV": {"r²SCAN+rVV10": 7.22, "HSE06-D3(BJ)": 7.97}}, {"state": "the adsorbed complex", "is": "a minimum off the path, the lowest that was found with the gas whole, which may lie at another site", "energy_eV": -0.52, "lengths_Å": {"O161–H162": 0.98, "H163–N134": 1.87, "H162–N148": 1.96}, "stiff_vibrations_per_cm": [1690, 3396, 3481, 3532], "bonded_neighbours_Å": {"N134": "H138 1.01, H136 1.01, Si87 1.75", "N148": "H154 1.01, H151 1.01, Si91 1.75", "O161": "H162 0.98, H163 0.98", "H162": "O161 0.98", "H163": "O161 0.98"}, "bader_charges_e": {"N134": -1.53, "N148": -1.54, "O161": -1.25, "H162": 0.59, "H163": 0.59, "sum over the atoms from the gas": -0.07}, "gap_eV": {"r²SCAN+rVV10": 4.16, "HSE06-D3(BJ)": 4.71}, "dipole_e_Å": 0.16}, {"state": "the path's start", "is": "a minimum", "energy_eV": -0.43, "lengths_Å": {"Si85–O161": 6.03, "N99–H162": 4.41, "O161–H162": 0.99, "Si85–N99": 1.7}}, {"state": "the saddle", "is": "a saddle", "energy_eV": 1.41, "lengths_Å": {"Si85–O161": 1.96, "N99–H162": 1.24, "O161–H162": 1.2, "Si85–N99": 1.83}, "angles_deg": {"H162–O161–Si85": 72, "N99–Si85–O161": 74, "O161–H162–N99": 137, "Si85–N99–H162": 77}, "imaginary_wavenumber_per_cm": 1005, "stiff_vibrations_per_cm": [1500, 1838, 3271, 3353], "bonded_neighbours_Å": {"Si85": "N94 1.76, N79 1.77, N99 1.83, O161 1.96, C157 2.03", "N99": "H132 1.02, H162 1.24, Si72 1.73, Si85 1.83", "O161": "H163 0.99, H162 1.20, Si85 1.96", "H162": "O161 1.20, N99 1.24"}, "bader_charges_e": {"Si85": 3.14, "N99": -1.93, "O161": -1.37, "H162": 0.57, "sum over the atoms from the gas": -0.19}, "gap_eV": {"r²SCAN+rVV10": 4.11, "HSE06-D3(BJ)": 4.63}, "dipole_e_Å": 0.29}, {"state": "the path's end", "is": "a minimum", "energy_eV": 0.78, "lengths_Å": {"Si85–O161": 1.73, "N99–H162": 1.03, "O161–H162": 2.05, "Si85–N99": 1.86}, "stiff_vibrations_per_cm": [1655, 3145, 3182, 3537], "bonded_neighbours_Å": {"Si85": "O161 1.73, N79 1.80, N94 1.84, N99 1.86, C157 2.04", "N99": "H132 1.03, H162 1.03, Si72 1.78, Si85 1.86", "O161": "H163 0.97, Si85 1.73", "H162": "N99 1.03"}, "bader_charges_e": {"Si85": 3.17, "N99": -1.77, "O161": -1.45, "H162": 0.47, "sum over the atoms from the gas": -0.38}, "gap_eV": {"r²SCAN+rVV10": 4.09, "HSE06-D3(BJ)": 4.61}, "dipole_e_Å": 0.29}]}, "structures": {"about": "Positions in Å of the reacting groups and the atoms that hold them, with the vacuum along +z. The minima and saddles are r²SCAN+rVV10's. The slab is periodic in its plane, so two bonded atoms may be printed a cell apart.", "the path's start": "Si72 -1.17 2.41 11.56; N79 1.96 1.37 11.55; Si85 1.53 2.23 12.97; N94 2.20 3.80 13.15; N99 -0.17 2.42 12.95; H132 -0.47 3.15 13.60; C157 1.85 1.41 14.73; O161 -2.22 -1.31 16.11; H162 -2.18 -0.43 15.65; H163 -1.98 -1.14 17.03", "the saddle": "Si72 -1.19 2.45 11.52; N79 1.95 1.36 11.62; Si85 1.56 2.12 13.17; N94 2.17 3.77 13.15; N99 -0.21 2.53 12.94; H132 -0.55 3.24 13.60; C157 2.38 1.77 14.99; O161 0.54 0.63 13.92; H162 -0.24 1.38 13.41; H163 0.95 -0.19 13.55", "the path's end": "Si72 -1.22 2.45 11.50; N79 1.93 1.36 11.62; Si85 1.41 2.01 13.21; N94 2.10 3.71 13.15; N99 -0.32 2.66 13.03; H132 -0.44 3.62 13.39; C157 2.28 1.75 15.03; O161 0.51 0.63 13.75; H162 -0.90 2.13 13.70; H163 1.09 -0.14 13.76"}, "run_times": ["relaxations with the learned potential PET-MAD and D3(BJ) (160 atoms): 572 s on 8 vCPUs (AMD EPYC).", "r²SCAN+rVV10 relaxation in our DFT code, with the learned potential PET-MAD choosing the steps, 7 runs (160 to 163 atoms): 44 to 155 s each on 16 vCPUs (AMD EPYC, AMD EPYC 9755, Intel Xeon 6975P-C, Intel Xeon Platinum 8259CL, Intel Xeon Platinum 8488C).", "r²SCAN+rVV10 single point in our DFT code, with a search for lower electronic states, 10 runs (160 to 163 atoms): 43 to 254 s each on 16 vCPUs (AMD EPYC, AMD EPYC 9755, Intel Xeon 6975P-C, Intel Xeon Platinum 8259CL, Intel Xeon Platinum 8488C).", "search for the lowest product with the learned potential PET-MAD and D3(BJ) (163 atoms): 572 s on 16 vCPUs (Intel Xeon).", "search for the step's paths with the learned potential PET-MAD and D3(BJ) (163 atoms): 4,065 s on 16 vCPUs (Intel Xeon).", "starts for a second search with the learned potential PET-MAD and D3(BJ) (163 atoms): 707 s on 8 vCPUs (AMD EPYC).", "searches for saddles and their ends with a learned potential, and not DFT (163 atoms): 119 s on one shared H100.", "single points on a second search's paths with the learned potential PET-MAD and D3(BJ) (163 atoms): 159 s on 4 vCPUs (AMD EPYC).", "r²SCAN+rVV10 relaxation of a molecule in our DFT code, with the learned potential PET-MAD choosing the steps (3 atoms): 12 s on 8 vCPUs (AMD EPYC).", "r²SCAN+rVV10 single point of a molecule in our DFT code, with a search for lower electronic states (3 atoms): 12 s on 8 vCPUs (AMD EPYC).", "r²SCAN+rVV10 search for saddles and their ends in our DFT code, with the learned potential PET-MAD choosing the steps (163 atoms): 1,106 s on 16 vCPUs (Intel Xeon 6975P-C).", "rev-vdW-DF2 single point in our DFT code, with a search for lower electronic states, 2 runs (160 to 163 atoms): 40 to 90 s each on 16 vCPUs (AMD EPYC, AMD EPYC 9755).", "RPBE single point in our DFT code, with a search for lower electronic states, 2 runs (160 to 163 atoms): 25 to 55 s each on 16 vCPUs (AMD EPYC, AMD EPYC 9755).", "HSE06-D3(BJ) single point in our DFT code, with a search for lower electronic states (163 atoms): 15 s on one H100.", "ωB97M-V single point in our DFT code, with a search for lower electronic states (163 atoms): 28 s on one H100.", "rev-vdW-DF2 single point of a molecule in our DFT code, with a search for lower electronic states (3 atoms): 13 s on 8 vCPUs (AMD EPYC).", "RPBE single point of a molecule in our DFT code, with a search for lower electronic states (3 atoms): 6 s on 8 vCPUs (AMD EPYC).", "HSE06-D3(BJ) single point of a molecule in our DFT code, with a search for lower electronic states (3 atoms): 12 s on 8 vCPUs (AMD EPYC).", "ωB97M-V single point of a molecule in our DFT code, with a search for lower electronic states (3 atoms): 32 s on 8 vCPUs (AMD EPYC).", "HSE06-D3(BJ) single point in our DFT code, with a search for lower electronic states (160 atoms): 19 s on one H200.", "ωB97M-V single point in our DFT code, with a search for lower electronic states (160 atoms): 35 s on one H200.", "rev-vdW-DF2 single points on 3 structures in our DFT code, with a search for lower electronic states (163 atoms): 260 s on 16 vCPUs (AMD EPYC 9755).", "RPBE single points on 3 structures in our DFT code, with a search for lower electronic states (163 atoms): 163 s on 16 vCPUs (Intel Xeon Platinum 8488C).", "HSE06-D3(BJ) single points on 3 structures in our DFT code, with a search for lower electronic states (163 atoms): 50 s on one H100.", "ωB97M-V single points on 3 structures in our DFT code, with a search for lower electronic states (163 atoms): 101 s on one H100.", "r²SCAN+rVV10 force constants by finite differences in our DFT code, 4 runs (160 to 163 atoms): 288 to 2,114 s each on 16 vCPUs (AMD EPYC, AMD EPYC 9755, Intel Xeon 6975P-C, Intel Xeon Platinum 8259CL).", "r²SCAN+rVV10 force constants by finite differences in our DFT code (3 atoms): 34 s on 8 vCPUs (AMD EPYC).", "single points of a molecule or a capped cluster in HSE06-D3(BJ), ωB97M-V, r²SCAN+rVV10, in a triple-zeta basis, in our DFT code, 6 runs (3 to 20 atoms): 4 to 30 s each on 8 vCPUs (AMD EPYC, AMD EPYC 9755).", "CCSD(T) of a molecule or a capped cluster in a triple-zeta basis, with MP2 in a quadruple-zeta one, in our DFT code, 5 runs (17 to 20 atoms): 49 to 102 s each on 16 vCPUs (AMD EPYC 9755, Intel Xeon 6975P-C).", "CCSD(T) of a molecule or a capped cluster in a triple-zeta basis, with MP2 in a quadruple-zeta one, in our DFT code (3 atoms): 4 s on 8 vCPUs (AMD EPYC)."]}